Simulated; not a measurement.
{"formula": "Bi4Ge3O12", "space_group": "I-43d", "property": "the band gap in LAK, TASK, mTASK or HLE17, semilocal stand-ins for a hybrid", "method": {"name": "a meta-GGA made for gaps, starting from the crystal as relaxed in r²SCAN", "program": "VASP 6.6.1", "settings": {"functional": "mTASK"}, "run_in": "mTASK", "in_general": "Each meta-GGA is self-consistent on the ground state's structure and magnetic order, without spin–orbit coupling. Against measured gaps, our mean signed errors for s–p semiconductors and for insulators over 4.5 eV were: TASK +0.1 and −0.5 eV, mTASK +0.4 and +0.5, LAK −0.2 and −2.4, HLE17 −0.3 and −1.7, and r²SCAN −0.6 and −2.5. All were low for oxides with empty d shells, and TASK averaged −0.7 in oxides and fluorides. VASP gives the levels, and our own scripts find the band edges. Any check in GPAW calls Libxc through a wrapper of our own for LAK and HLE17, and makes some of its PAW files afresh.", "caveats": ["With Tl, Pb or Bi, mTASK's gaps lay 1.0 eV over the measured ones on average in our six tests, partly for want of spin–orbit coupling."]}, "notes": ["With Tl, Pb or Bi, mTASK's gaps lay 1.0 eV over the measured ones on average in our six tests, partly for want of spin–orbit coupling."], "values": {"band_gap_in_mTASK_in_eV": 5.33, "excess_of_the_least_direct_gap_over_the_band_gap_in_mTASK_in_eV": 0.05}, "structure": {"cell": {"a": 10.543}, "sites": [["Bi", "16c", 0.0865, 0.0865, 0.0865], ["Ge", "12a", 0.375, 0, 0.25], ["O", "48e", 0.0383, 0.1238, 0.6804]], "relaxed_in": "r²SCAN", "starting_structure": "a measured one from the Crystallography Open Database"}, "notes_on_the_results": {"notes": ["Band gap in mTASK, by VASP, on the structure that r²SCAN gave: 5.33 eV, indirect, from H to a point near k = (0.72, 0, 0). At their nearest, the two edges' k-points lie 0.17 Å⁻¹ apart. The least direct gap is 5.38 eV, at a point near k = (0.76, 0.04, 0). Here k is in the reciprocal axes of the conventional cell.", "Band gap in r²SCAN itself, by our DFT code in the ground state: 4.18 eV, indirect, from H to a point near k = (0.73, 0.07, 0)."]}, "run_times": {"this_calculation": ["VASP, mTASK ground state and band-edge search (38 atoms, 3×3×3 k-mesh): 36 min on 16 vCPUs (AMD EPYC)."]}}